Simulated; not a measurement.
{"formula": "C6H5FN2O4", "space_group": "Pc", "property": "electric field gradients and quadrupole couplings", "method": {"name": "r²SCAN+rVV10", "program": "dft", "known_error": "In our tests on 74 crystals, 83 quadrupole couplings of various elements lay typically 10% from the measured ones, and within 25% four times in five, though small ones can be far off."}, "notes": ["The gradients are for atoms at rest. Vzz is the tensor's principal value of largest size. A coupling is the size of eQVzz/h, for the isotope's tabulated quadrupole moment Q (Stone, IAEA, INDC(NDS)-0833, 2021). A site's number counts its element's sites in the structure's order.", "Our tests had no ²H, and no ¹⁴N in a molecule. Where water or a CH₃, NH₃ or NH₄ group turns, a measured coupling is an average, and can be far smaller.", "The remaining notes are on the crystal's structure and ground state.", "In a crystal of molecules, the gap in r²SCAN+rVV10 was typically 35 to 45% narrower than by G₀W₀ in our tests."], "caution": "Some of these results are doubtful; see the notes after them.", "structure": {"cell": {"a": 6.574, "b": 5.096, "c": 11.563, "beta": 85.55}, "sites": [["C", "2a", 0, -0.0325, 0], ["C", "2a", 0.0588, 0.2309, 0.5889], ["C", "2a", 0.1339, 0.2333, 0.3196], ["C", "2a", 0.2969, 0.1504, 0.8867], ["C", "2a", 0.4364, 0.0475, 0.2055], ["C", "2a", 0.4365, 0.1496, 0.7951], ["H", "2a", -0.0083, 0.164, 0.0372], ["H", "2a", 0.2678, 0.378, 0.1693], ["H", "2a", 0.2963, 0.3007, 0.9526], ["H", "2a", 0.8474, 0.0818, 0.4759], ["H", "2a", 0.9758, 0.3635, 0.7408], ["O", "2a", 0.1947, 0.3918, 0.5673], ["O", "2a", 0.5503, 0.0635, 0.1175], ["O", "2a", 0.9492, 0.2113, 0.6874], ["O", "2a", 0.9994, 0.4036, 0.3305], ["N", "2a", 0.1447, 0.0341, 0.3987], ["N", "2a", 0.2793, 0.2299, 0.2291], ["F", "2a", 0.5764, 0.3394, 0.7842]], "relaxed_in": "r²SCAN+rVV10", "starting_structure": "a measured one from the Crystallography Open Database"}, "values": {"sites": {"C1": {"Vzz_1e21_V_per_m2": 3.44, "asymmetry": 0.43}, "C2": {"Vzz_1e21_V_per_m2": 3.94, "asymmetry": 0.67}, "C3": {"Vzz_1e21_V_per_m2": 1.97, "asymmetry": 0.61}, "C4": {"Vzz_1e21_V_per_m2": -3.18, "asymmetry": 0.32}, "C5": {"Vzz_1e21_V_per_m2": -2.76, "asymmetry": 0.94}, "C6": {"Vzz_1e21_V_per_m2": 4.15, "asymmetry": 0.4}, "H1": {"Vzz_1e21_V_per_m2": 2.71, "asymmetry": 0.08, "isotope": "2H", "quadrupole_coupling_size_MHz": 0.187, "highest_NQR_line_MHz": 0.144}, "H2": {"Vzz_1e21_V_per_m2": 2.68, "asymmetry": 0.19, "isotope": "2H", "quadrupole_coupling_size_MHz": 0.185, "highest_NQR_line_MHz": 0.148}, "H3": {"Vzz_1e21_V_per_m2": 2.7, "asymmetry": 0.11, "isotope": "2H", "quadrupole_coupling_size_MHz": 0.187, "highest_NQR_line_MHz": 0.145}, "H4": {"Vzz_1e21_V_per_m2": 2.66, "asymmetry": 0.08, "isotope": "2H", "quadrupole_coupling_size_MHz": 0.184, "highest_NQR_line_MHz": 0.141}, "H5": {"Vzz_1e21_V_per_m2": 2.25, "asymmetry": 0.15, "isotope": "2H", "quadrupole_coupling_size_MHz": 0.156, "highest_NQR_line_MHz": 0.123}, "O1": {"Vzz_1e21_V_per_m2": -13.7, "asymmetry": 0.24, "isotope": "17O", "quadrupole_coupling_size_MHz": 8.49, "highest_NQR_line_MHz": 2.52}, "O2": {"Vzz_1e21_V_per_m2": -15.1, "asymmetry": 0.17, "isotope": "17O", "quadrupole_coupling_size_MHz": 9.35, "highest_NQR_line_MHz": 2.79}, "O3": {"Vzz_1e21_V_per_m2": 12.6, "asymmetry": 0.23, "isotope": "17O", "quadrupole_coupling_size_MHz": 7.8, "highest_NQR_line_MHz": 2.32}, "O4": {"Vzz_1e21_V_per_m2": -11.7, "asymmetry": 0.93, "isotope": "17O", "quadrupole_coupling_size_MHz": 7.22, "highest_NQR_line_MHz": 1.93}, "N1": {"Vzz_1e21_V_per_m2": -8.1, "asymmetry": 0.01, "Vzz_axis": "at 88° to its shortest bond (to C)", "isotope": "14N", "quadrupole_coupling_size_MHz": 4.0, "highest_NQR_line_MHz": 3.02}, "N2": {"Vzz_1e21_V_per_m2": -5.93, "asymmetry": 0.56, "Vzz_axis": "at 89° to the line to its nearest atom, an H", "isotope": "14N", "quadrupole_coupling_size_MHz": 2.93, "highest_NQR_line_MHz": 2.61}, "F": {"Vzz_1e21_V_per_m2": 29.2, "asymmetry": 0.12}}}, "ground_state": {"method": "r²SCAN+rVV10", "program": "dft", "energy_above_hull_meV_per_atom": 210, "magnetic_order": "none"}, "notes_on_the_results": {"notes": ["By Löwdin's projections, N1's p orbital along the axis of Vzz holds 1.54 electrons, and the two across it 1.18 each on average; N2's p orbital along the axis of Vzz holds 1.56 electrons, and the two across it 1.26 each on average. These counts move charge from anions to cations, so they compare only between sites with like neighbours, and to about 0.03 electron. In our tests such counts followed large changes of a gradient, but not always those of about 10%.", "Where the asymmetry is near 1, Vzz's sign and axis say little.", "The remaining notes are on the crystal's structure and ground state.", "The crystal's relaxation moved far from the starting structure."]}, "run_times": {"this_property": ["r²SCAN+rVV10 single point with electric field gradients (36 atoms, 108 k-points): 18 s on 16 vCPUs (AMD EPYC).", "r²SCAN+rVV10 single point (36 atoms, 108 k-points): 23 s on 16 vCPUs (AMD EPYC).", "Together these used 11 vCPU-minutes."]}}